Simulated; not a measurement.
{"formula": "AgMnVCl6", "space_group": "P-31c", "property": "band gap", "method": {"name": "HSE06, without phonons or spin–orbit coupling", "program": "dft", "known_error": "In our tests on 44 magnetic insulators of 3d metals, HSE06 missed the measured gap, mostly an edge of absorption, by 0.7 eV on average, and was usually too wide."}, "notes": ["HSE06 can hold up moments and open a false gap in a compound that is really a metal, as many with one d electron or a mixed valence are.", "The remaining notes are on the crystal's structure and ground state.", "r²SCAN+U can choose the wrong magnetic order, or give one to a crystal that really has none."], "caution": "The crystal's structure or ground state is in some doubt; see the notes after the results.", "values": {"band_gap_eV": 2.17, "gap_type": "direct", "valence_top_at": "Γ", "conduction_bottom_at": "Γ", "least_direct_gap_eV": 2.17, "sizes_of_the_largest_moments_within_atomic_spheres_μB": {"Mn": 4.5, "V": 1.77}}, "structure": {"cell": {"a": 6.351, "c": 11.826}, "sites": [["Ag", "2b", 0, 0, 0], ["Mn", "2c", "1/3", "2/3", 0.25], ["V", "2d", "2/3", "1/3", 0.25], ["Cl", "12i", 0.0164, 0.3633, 0.634]], "relaxed_in": "r²SCAN+U (U = 1.7 eV on Mn and 1 eV on V)", "starting_structure": "a calculated one from the Alexandria database"}, "ground_state": {"method": "r²SCAN+U", "program": "dft", "energy_above_hull_meV_per_atom": 7, "band_gap_eV": 0.88, "magnetic_order": "ferromagnetic", "kind_of_order_is_decided_in_this_method": false}, "notes_on_the_results": {"notes": ["Both edges belong to the majority spin.", "The remaining notes are on the crystal's structure and ground state.", "The magnetic order is undecided, since the lowest states are too close to rank with confidence.", "The gap depends on the order: in r²SCAN+U and on the same k-points, another state, with opposed spins and no net moment, has a gap that is 0.13 eV wider."]}, "run_times": {"this_property": ["HSE06 single point with band energies (18 atoms, 32 k-points, bands at 1 k-point, spin-polarised): 5.5 min on 16 vCPUs (Intel Xeon)."]}}